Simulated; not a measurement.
{"formula": "ScCoSi2", "space_group": "Cmcm", "property": "optical response and colour of a metal", "method": {"name": "r²SCAN", "program": "dft", "known_error": "In our tests on 21 metals, its reflectance near 633 nm missed the measured one by 4 percentage points in the median, but by 19 to 28 in copper, TiN and AuAl₂, and in an earlier test by 38 in VN."}, "notes": ["The spectrum is that of independent particles, without local fields or spin–orbit coupling. The free electrons' damping isn't calculated, but taken as 0.1 eV. The transitions between bands are smeared by 0.1 eV, and their lifetimes, which would smooth peaks and dips, are left out.", "A reflectance is a flat surface's at normal incidence, and the colour is that of its mirror reflection in daylight. They and ε are means over polarisations. The film is free-standing and has that mean ε, and the sunlight is AM1.5G. The sphere is far smaller than the wavelength, and a value for a range is a mean over photon energy. The dip is the lowest clear local minimum from 390 to 750 nm, and its place is only rough.", "The lowest plasmon is taken as the first energy at which ε₁ rises through zero with an ε₂ under 2, or under 5 if that zero is sharp. The strongest peak of energy loss can lie far higher. Over 8 eV ε₁ often grazes zero, so the plasmon can be many eV wide, and another zero could have counted. Its energy hasn't been tested against measurement.", "The remaining notes are on the crystal's structure and ground state.", "r²SCAN puts the magnetic metals Cr, Fe and Co too low in energy beside many of their compounds, so one that has been made can seem unstable, most of all where that element is among its competing phases."], "structure": {"cell": {"a": 3.857, "b": 9.289, "c": 6.122}, "sites": [["Sc", "4c", 0, 0.0698, 0.25], ["Co", "4c", 0, 0.7922, 0.25], ["Si", "8f", 0, 0.3584, 0.0522]], "relaxed_in": "r²SCAN", "starting_structure": "a guess, made by putting other elements into another crystal's structure, and relaxing or resizing it with learned potentials"}, "values": {"unscreened_plasma_energy_of_free_electrons_eV": 3.28, "least_unscreened_plasma_energy_over_polarisations_eV": 3.01, "polarisation_of_plasmon_and_onset": "along b", "lowest_plasmon_eV": 18.78, "interband_onset_eV": null, "reflectance_percent": {"450 nm": 48, "550 nm": 46, "633 nm": 52, "650 nm": 54}, "permittivity_at_633_nm": {"ε1": 3.2, "ε2": 21}, "dip_in_reflectance": {"wavelength_nm": 560, "reflectance_percent": 45}, "interband_ε2": {"0.5 eV": 17, "0.75 eV": 22, "1 eV": 24, "1.25 eV": 22, "1.5 eV": 22, "2 eV": 19, "3 eV": 17, "5 eV": 12}, "colour_CIELAB": {"L*": 75, "a*": 2, "b*": 0, "C*": 2}, "sunlight_absorbed_by_an_opaque_piece_percent": 49, "daylight_through_a_10_nm_film_percent": 24, "width_of_hyperbolic_range_eV": 0.0, "absorption_of_a_small_sphere_in_water_um2_per_um3": {"400 to 700 nm": 11, "700 to 1350 nm": 3.8}, "mean_interband_ε2_from_800_to_2500_nm": 22}, "ground_state": {"method": "r²SCAN", "program": "dft", "energy_above_hull_meV_per_atom": 34, "magnetic_order": "none"}, "notes_on_the_results": {"notes": ["The free electrons' plasma energy is 3.28 eV (3.0 along a, 3.6 along b and 3.2 along c). The plasmon is given for light polarised along b, where the crystal conducts best. That polarisation's ε₁ first rises through zero at 0.62 eV, but with an ε₂ of 21 that is too damped to count as a plasmon. The lowest zero that is sharp, or has little loss, is the plasmon at 18.78 eV.", "Up to 8 eV, the mean ε₂ of the transitions between bands has local peaks of 24 at 1.0 eV and 31 at 1.7 eV. For light polarised along b, the ε₂ of the transitions between bands is already over 1 at 0.3 eV, the lowest energy that is looked at, so no onset is given. A clear window, in which it stays under 1 just above the plasmon, is looked for only where the plasmon lies under 5 eV.", "At 633 nm, by axis, ε is 6.5 + 19i along a, −0.15 + 21i along b and 3.3 + 22i along c. Depending on the polarisation, it reflects 49% along a, 54% along b and 53% along c, a contrast of 6 points by the unrounded values.", "Between 0.5 and 5 eV, a small sphere of it in water absorbs with its most prominent peak at 2.12 eV, where its cross-section for each volume is 11 μm² per μm³ and ε is 3.0 + 15i for the polarisation that absorbs most. By 5 eV that cross-section has risen further, to 40. The sphere's plasmon needs ε₁ near −3.5 and a small ε₂.", "From 4.92 eV to 6.04 eV, ε₁ is negative for one polarisation and positive for another, and that is the widest of several such stretches. But to count as hyperbolic it has to be larger in size than ε₂ in both, and no such range is 0.05 eV wide. Within that stretch it comes nearest at 5.60 eV, where ε is 3.3 + 11i along a, −2.3 + 10i along b and 0.63 + 10i along c.", "The remaining notes are on the crystal's structure and ground state.", "The crystal lies 34 meV per atom above another structure of this formula, one from our own calculations in space group P6_3/mmc."]}, "run_times": {"this_property": ["r²SCAN single point with independent-particle optics (8 atoms, 576 k-points, 288-point k-mesh for the optics, 92 bands, k·p interpolation between the k-points): 1.9 min on 4 vCPUs (AMD EPYC)."]}}